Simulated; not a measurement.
{"formula": "HgCd7Te8", "space_group": "F-43m", "property": "phonon spectrum", "method": {"name": "harmonic phonons by finite displacements in r²SCAN+rVV10", "program": "The DFT code for the forces and phonopy 4.13 for the interpolation, with our own scripts for the force constants and sums", "known_error": "In our tests of r²SCAN on insulators without moments, the highest optical frequency at Γ, without any longitudinal shift, was typically 1.3% from the measured one (91 crystals) and the entropy at 298 K 1.2% (62), with nine in ten within about 6 and 4%, but one soft polar mode was 30% too low."}, "notes": ["The force constants are from frozen waves at 3 distinct wavevectors, on a superlattice that is at least 18 Å across.", "The LO–TO splitting is from Born charges and ε∞ found by perturbation theory with r²SCAN.", "The optical frequencies at Γ are without the shift of the longitudinal modes.", "The sums over the modes are given whether or not the crystal survives to each temperature, and leave out anharmonicity and thermal expansion.", "An instability between the calculated wavevectors could be missed, as could a weak one to a uniform strain.", "The Debye temperature is that of a Debye spectrum with the same mean frequency, and can lie far from the usual one, which rests on the sound waves.", "The dispersion's lines are in the reciprocal axes of the conventional cell, and run from Γ up to the wave that doubles the primitive cell. A point with * is interpolated, which is least sure for the lowest branches, and can make a real mode imaginary. At ζ = 0 the longitudinal modes have their shift for that direction.", "The values leave out spin–orbit coupling.", "The remaining notes are on the crystal's structure and ground state.", "Without spin–orbit coupling, a narrow gap in r²SCAN+rVV10 of a compound of Sb, Te, Hg or Tl can be too wide as well as too narrow.", "With spin–orbit coupling a gap in r²SCAN+rVV10 is usually too narrow, so it needn't be nearer the real one than the gap without."], "caution": "The crystal's structure or ground state is in some doubt; see the notes after the results.", "values": {"has_imaginary_modes": false, "highest_frequency_cm-1": 164, "optical_frequencies_at_gamma_cm-1": [21, 21, 21, 26, 26, 27, 27, 27, 30, 30, 30, 32, 32, 32, 100, 100, 100, 107, 120, 120, 120, 130, 130, 130, 133, 133, 133, 142, 142, 142, 145, 145, 145, 145, 145, 146, 146, 146, 146, 148, 148, 148, 149, 149, 149], "highest_longitudinal_frequency_at_gamma_cm-1": 164, "frequencies_at_zone_boundary_cm-1": {"L": [20, 20, 23, 23, 28, 28, 33, 33, 33, 33, 34, 45, 45, 46, 46, 46, 68, 72, 96, 96, 100, 103, 104, 104, 125, 125, 133, 138, 140, 140, 140, 140, 143, 143, 143, 145, 145, 146, 146, 146, 146, 153, 153, 153, 153, 153, 157, 158], "X": [25, 25, 31, 32, 32, 32, 32, 32, 32, 42, 45, 45, 45, 47, 48, 48, 72, 75, 89, 89, 90, 92, 112, 112, 122, 123, 130, 130, 138, 141, 142, 142, 142, 144, 144, 144, 144, 144, 144, 149, 149, 155, 155, 155, 155, 155, 158, 158]}, "dispersion_cm-1": {"(ζ, 0, 0)": {"ζ = 0": [0, 0, 0, 21, 21, 21, 26, 26, 27, 27, 27, 30, 30, 30, 32, 32, 32, 100, 100, 100, 107, 120, 120, 121, 130, 130, 130, 133, 133, 136, 142, 142, 145, 145, 145, 145, 145, 146, 146, 146, 146, 148, 148, 148, 149, 149, 149, 164], "ζ = 1/2*": [18, 18, 25, 25, 27, 29, 29, 32, 32, 37, 37, 37, 38, 38, 39, 39, 39, 94, 95, 95, 99, 103, 116, 116, 125, 126, 131, 131, 134, 142, 142, 142, 143, 143, 143, 144, 145, 147, 147, 149, 149, 149, 152, 152, 152, 152, 152, 162], "ζ = 1": [25, 25, 31, 32, 32, 32, 32, 32, 32, 42, 45, 45, 45, 47, 48, 48, 72, 75, 89, 89, 90, 92, 112, 112, 122, 123, 130, 130, 138, 141, 142, 142, 142, 144, 144, 144, 144, 144, 144, 149, 149, 155, 155, 155, 155, 155, 158, 158]}, "(ζ, ζ, 0)": {"ζ = 0": [0, 0, 0, 21, 21, 21, 26, 26, 27, 27, 27, 30, 30, 30, 32, 32, 32, 100, 100, 100, 107, 120, 120, 121, 130, 130, 130, 133, 133, 136, 142, 142, 145, 145, 145, 145, 145, 146, 146, 146, 146, 148, 148, 148, 149, 149, 149, 164], "ζ = 1/2*": [17, 25, 27, 30, 30, 32, 32, 35, 36, 37, 37, 39, 41, 41, 44, 45, 54, 84, 86, 96, 101, 102, 104, 113, 125, 125, 132, 134, 137, 139, 141, 142, 143, 144, 144, 145, 146, 146, 147, 147, 148, 152, 152, 153, 153, 154, 155, 159], "ζ = 1": [25, 25, 31, 32, 32, 32, 32, 32, 32, 42, 45, 45, 45, 47, 48, 48, 72, 75, 89, 89, 90, 92, 112, 112, 122, 123, 130, 130, 138, 141, 142, 142, 142, 144, 144, 144, 144, 144, 144, 149, 149, 155, 155, 155, 155, 155, 158, 158]}, "(ζ, ζ, ζ)": {"ζ = 0": [0, 0, 0, 21, 21, 21, 26, 26, 27, 27, 27, 30, 30, 30, 32, 32, 32, 100, 100, 100, 107, 120, 120, 121, 130, 130, 130, 133, 133, 136, 142, 142, 145, 145, 145, 145, 145, 146, 146, 146, 146, 148, 148, 148, 149, 149, 149, 164], "ζ = 1/4*": [12, 12, 23, 23, 27, 27, 28, 29, 31, 31, 33, 37, 37, 38, 38, 38, 39, 92, 97, 97, 102, 113, 113, 113, 126, 126, 132, 138, 138, 138, 142, 142, 143, 143, 144, 145, 145, 145, 147, 147, 148, 150, 150, 151, 151, 151, 151, 162], "ζ = 1/2": [20, 20, 23, 23, 28, 28, 33, 33, 33, 33, 34, 45, 45, 46, 46, 46, 68, 72, 96, 96, 100, 103, 104, 104, 125, 125, 133, 138, 140, 140, 140, 140, 143, 143, 143, 145, 145, 146, 146, 146, 146, 153, 153, 153, 153, 153, 157, 158]}}, "density_of_states": {"bin_width_cm-1": 10, "percent_of_modes": [0, 1, 9, 14, 9, 0, 1, 1, 2, 5, 4, 2, 4, 8, 24, 13, 1]}, "mean_frequency_cm-1": 99, "mean_frequency_by_element_cm-1": {"Hg": 59, "Cd": 95, "Te": 108}, "debye_temperature_of_the_mean_frequency_K": 190, "widest_gap_cm-1": 0, "zero_point_energy_meV_per_atom": 18.4, "vibrational_free_energy_meV_per_atom": {"50 K": 16, "100 K": 7, "200 K": -26, "298 K": -71, "600 K": -253, "1000 K": -554}, "vibrational_entropy_J_per_K_mol_atoms": {"50 K": 11.4, "100 K": 23.4, "200 K": 38.9, "298 K": 48.5, "600 K": 65.7, "1000 K": 78.4}, "isochoric_heat_capacity_J_per_K_mol_atoms": {"50 K": 13.5, "100 K": 20.5, "200 K": 23.7, "298 K": 24.4, "600 K": 24.8, "1000 K": 24.9}, "isochoric_specific_heat_at_298_K_J_per_g_K": 0.194, "mean_on_site_force_constant_N_per_m": {"Hg": 62, "Cd": 76, "Te": 105}, "rms_displacement_along_one_axis_at_298_K_Å": {"Hg": 0.193, "Cd": 0.163, "Te": 0.142}, "rms_displacement_along_one_axis_at_0_K_Å": {"Hg": 0.048, "Cd": 0.049, "Te": 0.043}}, "structure": {"cell": {"a": 13.037}, "sites": [["Hg", "4a", 0, 0, 0], ["Cd", "4b", 0.5, 0.5, 0.5], ["Cd", "24g", 0.0003, 0.25, 0.25], ["Te", "16e", 0.375, 0.375, 0.375], ["Te", "16e", 0.8747, 0.8747, 0.8747]], "relaxed_in": "r²SCAN+rVV10", "starting_structure": "an ordered model of a disordered alloy, made by putting other elements into a structure from the Materials Project or the Crystallography Open Database and relaxing it with the learned potential PET-OMat"}, "ground_state": {"method": "r²SCAN+rVV10", "program": "dft", "energy_above_hull_meV_per_atom": 2, "magnetic_order": "none"}, "notes_on_the_results": {"notes": ["The zone's boundary is listed only where a wave doubles the cell. The softest mode there has 44% of its kinetic energy on Hg, 36% on Te and 20% on Cd, and moves the atoms mostly across the wavevector. Hg moves furthest.", "The spectrum has no gap wider than 6 cm⁻¹.", "The remaining notes are on the crystal's structure and ground state.", "The ground state's band edges weren't searched for again with spin–orbit coupling, so its gap with that may be too wide."]}, "run_times": {"this_property": ["r²SCAN+rVV10 single point (16 atoms, 128 k-points): 31 s on 4 vCPUs (AMD EPYC).", "r²SCAN+rVV10 single point, 26 runs: from 45 s (16 atoms, 128 k-points) to 3.4 min (32 atoms, 64 k-points) on 16 vCPUs, summing to 55 min.", "r²SCAN DFPT permittivity and Born charges with their ground state (16 atoms, 4×4×4 k-mesh, further k-points of its own for the field's response): 86 s on 16 vCPUs (AMD EPYC).", "phonopy, phonon spectrum and thermal properties from given force constants (16 atoms): 2 s on 4 vCPUs (AMD EPYC).", "phonopy, phonon density of states from given force constants (16 atoms): 1 s on 4 vCPUs (AMD EPYC).", "phonopy, phonon dispersion from given force constants (16 atoms): 2 s on 4 vCPUs (AMD EPYC).", "Together these used 15 vCPU-hours."]}}